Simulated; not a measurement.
{"material": "amorphous SiO₂/largely crystalline HfO₂ with an oxide layer of 75% B and 25% Tm", "family": "dipole layers between amorphous silica and largely crystalline hafnia", "design": {"dopant": "Tm", "codopant": "B", "share": 75}, "added_cations_1e14_per_cm2": {"B": 5.44, "Tm": 1.81}, "method": "Learned potentials made this structure. NEP89 quenched the two films, and PET-MAD relaxed them, and then, with every mass set to 25 u, melted the middle of the stack at 5000 K, held it at 3200 K for 4.5 ps, cooled it to 1400 K in 9 ps and then to 100 K, and relaxed it. r²SCAN in our DFT code at 500 eV (PAW, Γ point, dipole correction) then relaxed it for up to 12 steps, towards 0.12 eV/Å. Atoms tagged 0 stayed where the potentials put them, and those tagged 2 moved as one body. The undoped stacks' and crystalline oxides' values were calculated beforehand in our DFT code, with the same PAW files. A threshold shift is the vacuum step of a blank, which is the same stack with a layer of HfO₂, less this stack's. The learned potential is poor for open 4f shells, so it melted Lu in place of Tm, and only the DFT relaxation tells the two apart. There Tm is trivalent, with its 4f electrons held in the core, so their levels are left out of the gap.", "check_against_measurements": "This method missed its check: for six elements, differences between mean shifts were 0.32 V off, where 0.25 was allowed and predicting no change gives 0.44. That supports a large change's direction, and not its size. The other quantities are unchecked. No measured shift was compared for B. No measured shift was compared for Tm.", "limits": "There is no silicon channel, gate metal or fixed charge, and the layer was put at the interface by hand. The potentials have no explicit long-range electrostatics. PET-MAD's energies favour large dipoles more than r²SCAN's do, so it probably exaggerates differences between layers. The slab's free faces can set its gap. The melt's height is fixed by an assumed volume for each oxide, which the added thickness mostly repeats.", "note": "This is one small glass. Its step scatters from glass to glass by 0.6 to 1.2 V, depending on the layer, so only the mean of many is a prediction. A state's shares are as our DFT code divides it among the atoms, and another division would give other shares.", "caution": "Some of these results are doubtful; see the notes after them.", "zero_of_the_shifts": "The blank only adds HfO₂ to HfO₂, which should shift nothing, yet its vacuum step lies 0.26 ± 0.05 V from that of the stack with no layer, for an unknown cause. So the zero of these shifts is unsure by about that much, and those from the blank were mostly more negative than the measured ones. This layer's mean shift is negative from the blank and positive from the stack with no layer, so the calculation doesn't show which way it moves a threshold.", "threshold_shift_of_all_cells_V": {"mean": -0.228, "standard_error": 0.086, "cells": 127, "mean_from_the_stack_with_no_layer": 0.036}, "r2SCAN": {"vacuum_step_hafnia_less_silica_eV": -1.725, "slab_gap_eV": 4.438, "highest_filled_state_shares": {"O": 0.95, "Si": 0.0, "Hf": 0.05, "B": 0.0, "Tm": 0.0}, "lowest_empty_state_shares": {"O": 0.39, "Si": 0.0, "Hf": 0.61, "B": 0.0, "Tm": 0.0}, "threshold_shift_V": -0.219, "largest_force_left_eV_per_angstrom": 0.103, "dopants": {"B": {"effective_coordination_number": 3.06, "oxygen_bond_angstrom": 1.39, "share_of_its_oxygens_on_Si": 0.24, "share_of_its_oxygens_on_Hf": 0.65}, "Tm": {"effective_coordination_number": 5.56, "oxygen_bond_angstrom": 2.246, "share_of_its_oxygens_on_Si": 0.45, "share_of_its_oxygens_on_Hf": 0.27}}, "Si_O_Si_bridges": 43, "oxygens_on_one_Si": 10, "O_O_bonds": 0}, "structure_from_the_learned_potentials": {"cell_angstrom": [10.5, 10.5, 29.0], "elements": "O O O O O Si Si O Si Si Si Si O O O O O O Si O O O Si O Si Si O Si Si O O O O O O Si O O O O Si O O O O Si Si Si O O O Si Si Si O O O O O O O Si O O O Si O O Si Si O O Hf Hf O Hf Hf O Hf O O O O O Hf O O O O Hf O O Hf Hf Hf Hf Hf O Hf O O Hf Hf O O O O O O O O Hf O O Hf O Hf O O O O O Hf O O Hf O O O O O Hf O O O O Hf O Hf O O O Hf O B O B O O O Tm O O B O O O Tm B O B B O O", "tags": "11100010101011010011110001001100010111001110101101010011110111000111000021212112221112111112212111112221211122222222222121111112212221112112122211111111111111111111", "positions_angstrom": [[7.265, 0.786, 9.822], [1.473, 7.674, 10.021], [10.309, 8.54, 12.49], [3.056, 2.138, 5.373], [9.836, 2.84, 7.666], [6.588, 8.017, 8.622], [9.648, 7.058, 12.391], [6.633, 6.939, 7.418], [2.887, 8.245, 9.48], [5.746, 5.693, 6.93], [6.27, 4.028, 12.451], [9.728, 3.36, 6.111], [9.168, 9.704, 10.496], [3.893, 3.545, 15.538], [7.892, 8.933, 8.468], [2.367, 0.121, 11.07], [4.562, 0.267, 6.54], [6.863, 2.815, 7.606], [6.55, 6.97, 11.682], [2.025, 2.539, 11.706], [6.71, 2.538, 11.892], [6.488, 7.474, 10.131], [1.737, 2.535, 6.207], [1.404, 1.349, 7.283], [3.181, 6.99, 6.786], [0.84, 6.172, 10.107], [0.522, 5.616, 8.615], [4.098, 9.515, 7.407], [9.502, 9.881, 12.036], [3.654, 9.925, 13.237], [2.936, 9.624, 8.558], [5.341, 8.984, 8.296], [10.031, 4.957, 6.236], [0.009, 0.689, 12.165], [1.696, 6.51, 6.385], [1.225, 1.24, 11.19], [3.803, 8.578, 10.793], [1.244, 10.3, 14.451], [3.284, 7.019, 8.42], [5.412, 4.876, 8.292], [3.767, 10.0, 11.616], [0.552, 1.62, 9.772], [6.268, 5.353, 11.501], [1.871, 3.975, 6.975], [4.8, 3.91, 13.103], [6.883, 3.196, 6.011], [1.487, 4.001, 12.136], [3.735, 4.446, 14.191], [3.531, 8.483, 6.284], [2.255, 4.354, 13.534], [0.426, 2.668, 5.251], [2.615, 9.552, 14.463], [5.512, 3.273, 8.406], [0.095, 1.511, 8.238], [9.987, 6.353, 10.966], [8.041, 7.264, 12.329], [1.753, 5.117, 10.97], [10.415, 3.779, 12.408], [6.562, 4.777, 5.882], [5.08, 0.419, 11.29], [8.322, 10.148, 13.127], [8.396, 10.264, 9.209], [9.449, 0.382, 8.141], [4.343, 6.039, 6.206], [8.344, 2.953, 5.403], [6.131, 1.528, 10.742], [5.374, 2.653, 9.857], [5.732, 7.802, 12.79], [0.892, 5.282, 7.076], [4.426, 1.811, 6.164], [4.299, 2.592, 7.587], [5.72, 2.302, 5.316], [7.442, 1.744, 23.319], [0.348, 2.981, 19.499], [2.189, 0.6, 23.738], [9.341, 5.232, 17.946], [3.941, 1.75, 23.319], [5.687, 9.382, 20.019], [9.179, 10.467, 18.374], [2.186, 5.854, 23.746], [0.438, 3.003, 21.74], [9.189, 8.293, 23.688], [5.533, 6.915, 19.428], [9.016, 8.793, 15.316], [4.059, 2.668, 19.499], [5.694, 0.6, 23.742], [5.692, 4.122, 20.101], [6.158, 5.565, 16.455], [2.044, 1.814, 19.214], [7.536, 2.643, 19.758], [8.829, 0.683, 16.46], [0.436, 5.529, 21.932], [3.937, 7.004, 23.316], [2.421, 0.02, 18.154], [9.19, 9.661, 22.21], [8.104, 2.562, 16.524], [7.396, 8.085, 19.661], [8.401, 4.777, 15.972], [9.286, 4.298, 13.911], [7.882, 6.312, 18.835], [9.187, 5.852, 23.749], [0.438, 1.746, 23.319], [5.69, 9.665, 22.213], [5.707, 1.593, 19.903], [5.689, 5.856, 23.746], [2.502, 9.551, 19.892], [5.716, 9.996, 16.215], [2.342, 4.256, 20.017], [7.441, 0.278, 21.921], [5.688, 3.042, 23.693], [9.19, 3.038, 23.702], [2.188, 9.667, 22.21], [2.186, 8.295, 23.682], [0.438, 8.255, 21.729], [7.44, 7.001, 23.318], [0.438, 0.282, 21.924], [9.188, 4.411, 22.227], [7.448, 3.001, 21.74], [5.685, 8.296, 23.688], [4.167, 9.024, 17.847], [3.94, 8.256, 21.73], [9.996, 6.17, 13.684], [6.016, 5.263, 18.439], [9.189, 4.159, 20.089], [0.538, 10.292, 17.732], [5.817, 0.067, 18.269], [7.477, 9.219, 18.05], [7.444, 8.25, 21.732], [3.938, 5.528, 21.933], [7.434, 1.317, 18.2], [3.942, 0.282, 21.926], [5.689, 4.416, 22.224], [2.191, 3.041, 23.694], [6.094, 2.721, 16.128], [4.741, 8.02, 15.523], [9.642, 6.913, 16.815], [0.437, 7.003, 23.316], [9.406, 1.546, 19.726], [3.869, 8.036, 19.646], [9.188, 0.595, 23.74], [9.026, 9.278, 20.054], [7.441, 5.528, 21.932], [2.186, 4.414, 22.222], [3.941, 3.004, 21.737], [8.947, 7.579, 15.862], [0.737, 5.177, 18.683], [7.344, 5.722, 15.879], [9.276, 2.516, 14.825], [7.702, 6.952, 15.363], [4.02, 5.974, 14.61], [6.825, 8.754, 14.361], [9.906, 3.211, 17.646], [2.615, 7.899, 14.459], [4.513, 9.249, 16.288], [2.673, 6.515, 19.207], [4.115, 1.184, 18.024], [7.525, 3.896, 18.161], [9.794, 0.309, 14.687], [3.77, 7.281, 14.835], [3.268, 9.947, 15.938], [1.941, 5.394, 19.286], [4.912, 3.305, 16.43], [7.406, 4.378, 13.536], [4.622, 3.766, 17.784]]}, "structure_after_r2SCAN": {"cell_angstrom": [10.5, 10.5, 29.0], "elements": "O O O O O Si Si O Si Si Si Si O O O O O O Si O O O Si O Si Si O Si Si O O O O O O Si O O O O Si O O O O Si Si Si O O O Si Si Si O O O O O O O Si O O O Si O O Si Si O O Hf Hf O Hf Hf O Hf O O O O O Hf O O O O Hf O O Hf Hf Hf Hf Hf O Hf O O Hf Hf O O O O O O O O Hf O O Hf O Hf O O O O O Hf O O Hf O O O O O Hf O O O O Hf O Hf O O O Hf O B O B O O O Tm O O B O O O Tm B O B B O O", "tags": "11100010101011010011110001001100010111001110101101010011110111000111000021212112221112111112212111112221211122222222222121111112212221112112122211111111111111111111", "positions_angstrom": [[7.305, 0.788, 9.763], [1.522, 7.66, 10.046], [10.426, 8.512, 12.438], [3.056, 2.138, 5.373], [9.836, 2.84, 7.666], [6.588, 8.017, 8.622], [9.768, 7.022, 12.373], [6.633, 6.939, 7.418], [2.919, 8.244, 9.482], [5.746, 5.693, 6.93], [6.473, 3.977, 12.397], [9.728, 3.36, 6.111], [9.213, 9.691, 10.47], [4.207, 3.435, 15.486], [7.892, 8.933, 8.468], [2.459, 0.057, 11.085], [4.562, 0.267, 6.54], [6.863, 2.815, 7.606], [6.669, 6.925, 11.661], [2.193, 2.494, 11.603], [6.888, 2.498, 11.814], [6.547, 7.464, 10.13], [1.737, 2.535, 6.207], [1.404, 1.349, 7.283], [3.181, 6.99, 6.786], [0.924, 6.142, 10.098], [0.522, 5.616, 8.615], [4.098, 9.515, 7.407], [9.604, 9.846, 11.988], [3.909, 9.873, 13.201], [2.936, 9.624, 8.558], [5.341, 8.984, 8.296], [10.031, 4.957, 6.236], [0.137, 0.638, 12.155], [1.696, 6.51, 6.385], [1.339, 1.202, 11.154], [3.896, 8.548, 10.756], [1.568, 10.24, 14.433], [3.284, 7.019, 8.42], [5.412, 4.876, 8.292], [3.89, 9.964, 11.584], [0.596, 1.574, 9.767], [6.449, 5.308, 11.46], [1.871, 3.975, 6.975], [5.008, 3.819, 13.034], [6.883, 3.196, 6.011], [1.693, 3.958, 12.074], [3.966, 4.336, 14.147], [3.531, 8.483, 6.284], [2.478, 4.246, 13.486], [0.426, 2.668, 5.251], [2.921, 9.471, 14.445], [5.512, 3.273, 8.406], [0.095, 1.511, 8.238], [10.074, 6.29, 10.962], [8.158, 7.256, 12.324], [1.899, 5.107, 10.926], [10.62, 3.735, 12.337], [6.562, 4.777, 5.882], [5.169, 0.407, 11.224], [8.454, 10.092, 13.108], [8.418, 10.248, 9.195], [9.449, 0.382, 8.141], [4.343, 6.039, 6.206], [8.344, 2.953, 5.403], [6.204, 1.529, 10.696], [5.405, 2.665, 9.866], [5.853, 7.724, 12.786], [0.892, 5.282, 7.076], [4.426, 1.811, 6.164], [4.299, 2.592, 7.587], [5.72, 2.302, 5.316], [7.88, 1.504, 23.246], [0.749, 2.82, 19.393], [2.627, 0.361, 23.665], [9.751, 5.101, 17.854], [4.379, 1.511, 23.245], [6.103, 9.192, 19.956], [9.579, 10.295, 18.301], [2.624, 5.614, 23.673], [0.876, 2.764, 21.667], [9.627, 8.054, 23.615], [5.949, 6.738, 19.367], [9.313, 8.678, 15.248], [4.456, 2.472, 19.428], [6.131, 0.36, 23.669], [6.124, 3.917, 20.03], [6.486, 5.401, 16.405], [2.435, 1.632, 19.15], [7.935, 2.471, 19.676], [9.262, 0.584, 16.428], [0.874, 5.29, 21.858], [4.374, 6.764, 23.243], [2.807, -0.158, 18.106], [9.627, 9.422, 22.136], [8.457, 2.423, 16.454], [7.806, 7.909, 19.579], [8.728, 4.654, 15.906], [9.503, 4.207, 13.849], [8.281, 6.135, 18.762], [9.624, 5.612, 23.676], [0.876, 1.507, 23.246], [6.128, 9.425, 22.14], [6.107, 1.399, 19.83], [6.126, 5.616, 23.672], [2.922, 9.356, 19.843], [6.064, 9.832, 16.151], [2.749, 4.066, 19.938], [7.879, 0.039, 21.848], [6.126, 2.803, 23.62], [9.628, 2.799, 23.628], [2.626, 9.428, 22.137], [2.623, 8.056, 23.609], [0.876, 8.016, 21.656], [7.877, 6.761, 23.245], [0.876, 0.042, 21.85], [9.626, 4.171, 22.154], [7.886, 2.762, 21.667], [6.123, 8.057, 23.615], [4.555, 8.853, 17.786], [4.377, 8.016, 21.657], [10.148, 6.125, 13.644], [6.403, 5.084, 18.382], [9.602, 3.964, 20.021], [0.936, 10.09, 17.684], [6.212, -0.105, 18.209], [7.868, 9.054, 17.98], [7.881, 8.011, 21.659], [4.376, 5.289, 21.86], [7.815, 1.153, 18.13], [4.38, 0.042, 21.853], [6.127, 4.177, 22.15], [2.628, 2.802, 23.62], [6.428, 2.586, 16.066], [5.033, 7.878, 15.471], [10.003, 6.79, 16.715], [0.875, 6.763, 23.242], [9.819, 1.382, 19.614], [4.286, 7.847, 19.575], [9.625, 0.356, 23.666], [9.443, 9.081, 19.973], [7.879, 5.288, 21.859], [2.624, 4.175, 22.149], [4.378, 2.764, 21.663], [9.268, 7.454, 15.786], [1.139, 5.022, 18.62], [7.666, 5.596, 15.831], [9.515, 2.394, 14.704], [8.004, 6.836, 15.339], [4.252, 5.858, 14.56], [7.08, 8.63, 14.318], [10.294, 3.087, 17.534], [2.898, 7.82, 14.416], [4.847, 9.094, 16.251], [3.112, 6.315, 19.135], [4.508, 1.013, 17.965], [7.928, 3.744, 18.096], [10.088, 0.176, 14.592], [4.044, 7.172, 14.776], [3.607, 9.823, 15.92], [2.354, 5.21, 19.213], [5.246, 3.177, 16.361], [7.63, 4.316, 13.467], [4.981, 3.607, 17.73]]}, "notes_on_the_results": {"known_limit": "Where our DFT code holds a lanthanide's 4f shell in the core, it uses pslibrary's PAW files with an added f projector. That projector was set by agreement with VASP, so a repeat in VASP isn't wholly independent. "}, "run_times": ["melt and quench of 2 cells with the learned potential PET-MAD, 64 runs (164 atoms): 2,099 to 4,952 s each on 4 vCPUs (AMD EPYC, Intel Xeon).", "r²SCAN relaxation in our DFT code, 128 runs (164 atoms): 104 to 811 s each on 16 vCPUs (AMD EPYC, Intel Xeon).", "HSE06 single point in our DFT code, 4 runs (164 atoms): 453 to 1,046 s each on 16 vCPUs (AMD EPYC, Intel Xeon)."]}